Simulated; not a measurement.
{"property": "formation energy and charge levels of a defect in a 2D semiconductor or insulator", "host": "monolayer GaSe (GaSe type)", "formula": "GaSe", "defect": "an adatom of O", "symbol": "O_ad", "series": ["Adatoms on monolayer GaSe, with what is put in changing", "Monolayers with O as an adatom, with the host changing"], "method": "Plane-wave PAW DFT in our DFT code, on a free-standing monolayer that repeats only in its plane, with no symmetry and no vibrations. r²SCAN+rVV10 made 92 rough relaxations in a cell of 48 sites at one k-point, from different sites, remade bonds, random moves and net spins, and from the lowest neutral shapes among 120 relaxations in the learned potential PET-MAD and in another. r²SCAN+rVV10 relaxed the lowest few at each charge in the main cell of 144 sites at Γ, and HSE06, which has no dispersion here, relaxed the lowest few of those, and each charge's shape at the next. r²SCAN+rVV10 also tried HSE06's lowest. rev-vdW-DF2 relaxed only r²SCAN+rVV10's lowest, or failing that HSE06's. Each of these three functionals has its own lattice, which is held. Forces were brought under 0.025 eV/Å. The charges from −2 to +2 were tried. The screened hybrid is a single point on HSE06's structure. It is r²SCAN with a share of exact exchange that follows the sheet's calculated screening, from 13% at short range to 100% at long range. Spin–orbit coupling is only in the values that name it, which are single points with any moment along the normal. Each listed charge's lowest state in the main cell was tested by our DFT code's search for lower electronic states. A charged cell is corrected to a lone defect by our own form of the dielectric-slab correction (after Komsa and others, Phys. Rev. X 4, 031044), with r²SCAN+rVV10's static polarisabilities and the far atoms' potentials.", "lab_check_and_known_error": "This kind missed its lab check for levels, sites and ionisation energies, and passed it for the type of doping. The levels were measured by tunnelling in Mo and W dichalcogenides on substrates, while these sheets are free, and are themselves uncertain by 0.1 to 0.35 eV. With spin–orbit shifts added, HSE06's one-electron levels missed 21 measured depths by 0.30 eV on average (14% of the gap, against a mark of 10%), mostly by being shallower, and ordered 87% of clearly different pairs rightly. Its charge transition levels missed 12 by 0.29 eV (15%), the screened hybrid's by 0.27 (14%), and both ordered only 55% rightly. HSE06 had the measured type of doping in 24 of 26 cases, and the site, shape or spin in 10 of 14, some of them measured on thicker crystals, and two hosts' ionisation energies missed by 3% on average. Before doubtful measurements were set aside those were 25 of 29, 10 of 15 and, for three hosts, 6%. No formation energy was checked against a measurement. In r²SCAN+rVV10, and mostly in Mo and W dichalcogenides, a cell about twice as large moved formation energies and levels by 0.02 eV on average (under 1% of the mean energy or gap), though a shallow carrier's can move by 0.2. In that functional VASP repeated 49 formation energies to 0.02 eV on average (0.7% of their mean size), and 99 levels to under 0.01 eV (0.3% of the gap). In 59 cases from across this kind, a search with three times the starts found an HSE06 state that was over 0.1 eV lower (4% of a typical gap) at 10 of 195 charges, by up to 0.85 eV, though at none in a Mo or W dichalcogenide.", "definitions": "A defect counts as named while its guests stay near their sites and no other atom leaves its own by most of a bond. Other defects of the same atoms, such as swaps, weren't searched in full. Charge transition levels are thermodynamic, between the lowest shapes and spins found at each charge, and include the weakly screened energy of charging a sheet in vacuum. Of the band gaps, only the screened hybrid's and G₀W₀'s have that energy too, so a level just beyond another method's edge (a negative depth) can be inside a free sheet's gap. The screened hybrid's depths can be a few tenths of an eV too large, as its gap is mostly wider than G₀W₀'s and lacks spin–orbit coupling. A substrate or a dielectric would narrow the gap, and make donors and acceptors shallower. A carrier spreads over the cell if its mean weight on the outer half of the atoms is over 60% of that on all. A charge that is only such a carrier isn't counted, and a method that doesn't hold a charge has no value for its levels. A defect that is positive at mid-gap acts as a donor, and one that is negative as an acceptor, while a neutral one may still be a deep trap. There two charges are given where a level lies within 0.1 eV, and a neutral defect's spread carrier counts as given up. The screening length is 2π times the in-plane polarisability. One-electron levels are Kohn–Sham eigenvalues above that method's valence band, aligned by the far atoms with no charge correction. They're among the ten bands on either side of the last filled one, less those that spread over the cell. Without spin or spin–orbit coupling each holds two electrons. HSE06's solid reservoirs have r²SCAN+rVV10's cells, which are scaled to its own minimum unless they hold layers, chains or molecules. In a limit that is rich in one of the host's elements, the monolayer sets the other's, and no further compound is considered. A method in which the monolayer is unstable against its elements has no such limits. Heights count from the bent sheet, and nearest atoms are in Å from the defect's middle, with z along the normal. Moments are Hirshfeld's. A small v is a vacancy.", "notes": ["In HSE06 and r²SCAN+rVV10 neutral O_ad is metastable, since the same atoms are lower as another defect, which is described at the end. No barrier between them was calculated, and no other neutral value is of that form.", "In r²SCAN+rVV10 the level to the charge +2 lies well inside the valence band, and isn't listed.", "In r²SCAN+rVV10 the level to the charge +1 lies well inside the valence band, and isn't listed.", "In the screened hybrid the charge -1 is stable over less than 0.15 eV, which is within the method's error.", "In the screened hybrid the charge -2 is stable over less than 0.15 eV, which is within the method's error."], "host_values": {"lattice_constants_Å": {"HSE06": [3.776], "r²SCAN+rVV10": [3.751], "rev-vdW-DF2": [3.793]}, "bonds_in_HSE06_Å": {"Ga–Ga": [2.46], "Ga–Se": [2.47]}, "band_gap_eV": {"HSE06": 2.85, "screened hybrid": 3.74, "r²SCAN+rVV10": 2.59, "rev-vdW-DF2": 1.86, "r²SCAN+rVV10 with spin–orbit coupling": 2.57, "G₀W₀ from r²SCAN, on HSE06's structure": 3.68}, "valence_band_from_the_vacuum_eV": {"HSE06": -6.31, "screened hybrid": -6.79, "r²SCAN+rVV10": -6.08, "rev-vdW-DF2": -6.02, "r²SCAN+rVV10 with spin–orbit coupling": -6.06}, "static_screening_length_in_r²SCAN+rVV10_Å": 37.5, "carriers_trapped_by_the_perfect_sheet": {"about": "In the same cells and methods, the sheet with no defect was searched for a pair of holes or of electrons that traps itself, from joined atoms and broken bonds, and in HSE06 for a single carrier, from a few distortions. A positive depth means that they are lower trapped than in the band, and a negative one that the state is metastable. No barrier to trapping was calculated, and none of this was checked against a measurement.", "states": [{"carriers": "two electrons", "structure_in_HSE06": "One Ga lies 0.44 Å inwards and 0.91 Å sideways from a site of Ga, with 2 Ga at 2.42 and 2.65 Å and 2 Se at 2.49 Å. From it, that site's other neighbours are 1 Se at 3.48 Å. One Ga lies 0.45 Å inwards and 0.92 Å sideways from a site of Ga, with 2 Ga at 2.42 and 2.65 Å and 2 Se at 2.48 and 2.50 Å. From it, that site's other neighbours are 1 Se at 3.50 Å. Those two sites are 4.51 Å apart.", "transition": "(0/-2)", "below_the_conduction_band_eV": {"HSE06": -0.55, "screened hybrid": -0.11, "r²SCAN+rVV10": -0.57}}, {"carriers": "a hole", "structure_in_HSE06": "No bond is made or broken. The largest moment is 0.08 μB, on Se.", "transition": "(+1/0)", "above_the_valence_band_eV": {"HSE06": -0.27, "screened hybrid": 0.17}}, {"carriers": "two holes", "structure_in_HSE06": "Of the host's atoms, these have drawn apart: Ga–Ga from 2.46 to 4.26 Å.", "transition": "(+2/0)", "above_the_valence_band_eV": {"HSE06": -0.57, "screened hybrid": -0.21, "r²SCAN+rVV10": -0.91}}]}, "formation_energy_eV_per_formula_unit": {"HSE06": -1.42, "r²SCAN+rVV10": -1.26, "rev-vdW-DF2": -1.06}}, "formation_energy_when_neutral_eV": {"caution": "Some of these results are doubtful; see the notes after them.", "from O₂ gas": {"HSE06": -0.02, "r²SCAN+rVV10": -0.15, "rev-vdW-DF2": -0.3}, "notes_on_the_results": {"caution": ["At the charge 0 the same atoms were 2.3 eV lower as another defect, in HSE06, which isn't counted."]}}, "energy_released_as_the_free_neutral_atom_joins_the_sheet_eV": {"HSE06": 2.74, "r²SCAN+rVV10": 2.98, "rev-vdW-DF2": 3.39}, "charge_with_the_Fermi_level_at_mid_gap": {"HSE06": "0", "screened hybrid": "0", "r²SCAN+rVV10": "0", "rev-vdW-DF2": "0"}, "charges_stable_within_the_gap": {"HSE06": [0], "screened hybrid": [0, -1, -2]}, "charge_transition_levels": [{"transition": "(0/-1)", "caution": "Some of these results are doubtful; see the notes after them.", "from_the_vacuum_eV": {"HSE06": -3.21, "screened hybrid": -3.25, "r²SCAN+rVV10": -3.3, "r²SCAN+rVV10 with spin–orbit coupling": -3.3}, "above_the_valence_band_eV": {"HSE06": 3.11, "screened hybrid": 3.55, "r²SCAN+rVV10": 2.78, "r²SCAN+rVV10 with spin–orbit coupling": 2.75}, "below_the_conduction_band_eV": {"HSE06": -0.26, "screened hybrid": 0.19, "r²SCAN+rVV10": -0.19, "r²SCAN+rVV10 with spin–orbit coupling": -0.19}, "notes_on_the_results": {"caution": ["At the charge 0 the same atoms were 2.3 eV lower as another defect, in HSE06, which isn't counted. At the charge -1 the same atoms were 2.0 eV lower as another defect, in r²SCAN+rVV10's rough search, which isn't counted."]}}, {"transition": "(-1/-2)", "caution": "Some of these results are doubtful; see the notes after them.", "from_the_vacuum_eV": {"HSE06": -3.12, "screened hybrid": -3.18, "r²SCAN+rVV10": -3.13, "r²SCAN+rVV10 with spin–orbit coupling": -3.14}, "above_the_valence_band_eV": {"HSE06": 3.19, "screened hybrid": 3.61, "r²SCAN+rVV10": 2.95, "r²SCAN+rVV10 with spin–orbit coupling": 2.92}, "below_the_conduction_band_eV": {"HSE06": -0.34, "screened hybrid": 0.13, "r²SCAN+rVV10": -0.36, "r²SCAN+rVV10 with spin–orbit coupling": -0.35}, "notes_on_the_results": {"caution": ["At the charge -1 the same atoms were 2.0 eV lower as another defect, in r²SCAN+rVV10's rough search, which isn't counted. At the charge -2 the same atoms were 2.9 eV lower as another defect, in r²SCAN+rVV10's rough search, which isn't counted."]}}], "agreement_of_the_methods": "HSE06, r²SCAN+rVV10 and rev-vdW-DF2 agree on the sign of the formation energy from the elements, and span 0.28 eV, or 93% of the largest. HSE06, screened hybrid, r²SCAN+rVV10 and rev-vdW-DF2 agree on its charge at mid-gap. From the vacuum, the 3 functionals' (0/-1) levels span 0.09 eV, or 3% of HSE06's gap. From the vacuum, the 3 functionals' (-1/-2) levels span 0.06 eV, or 2% of HSE06's gap.", "states": [{"charge": 0, "method": "HSE06", "net_spin_μB": 0, "structure": "One O lies 0.34 Å beyond the sheet's outer plane of atoms, bridging two atoms, with 1 Se at 1.74 Å and 1 Ga at 1.85 Å. Of the host's atoms, these have drawn apart: Ga–Se from 2.47 to 3.25 Å.", "Bader_charges_e": ["O -1.15"], "one_electron_levels_in_the_gap_eV": {"HSE06": [], "r²SCAN+rVV10 with spin–orbit coupling": ["2.48 (×2): empty"]}, "nearest_atoms": ["O 0.00 0.00 2.82", "Se 1.52 -0.85 2.74", "Ga -1.08 0.64 1.46", "Se -3.00 -0.52 2.46", "Se -1.03 2.88 2.46", "Ga 1.06 -2.82 1.31", "Ga 2.99 0.53 1.30"]}, {"charge": -1, "method": "HSE06", "net_spin_μB": 1, "structure": "One O lies 0.45 Å beyond the sheet's outer plane of atoms, bridging two atoms, with 1 Se at 1.75 Å and 1 Ga at 1.86 Å. Of the host's atoms, these have drawn apart: Ga–Se from 2.47 to 3.20 Å.", "largest_moments_μB": ["Ga 0.17", "Se 0.12", "Ga 0.10", "Ga 0.09", "Se 0.07", "Ga 0.06"], "Bader_charges_e": ["O -1.15"], "one_electron_levels_in_the_gap_eV": {"HSE06": ["0.05 (×2): up, filled, 64% on Se, 36% on Ga", "2.27: up, filled, 55% on Ga, 42% on Se", "0.03 (×2): down, filled, 64% on Se, 36% on Ga", "0.08: down, filled, 64% on Se, 36% on Ga"], "r²SCAN+rVV10 with spin–orbit coupling": ["0.03 (×3): filled", "0.07 (×2): filled", "2.03: filled", "2.45: empty"]}, "charge_correction_eV": 0.73, "nearest_atoms": ["O 0.00 0.00 2.94", "Se 1.60 -0.71 2.94", "Ga -0.77 0.86 1.49", "Se -2.84 -0.25 2.45", "Ga 1.22 -2.56 1.38", "Se -0.85 3.11 2.49", "Ga 2.75 0.84 1.32", "Se -0.78 -3.55 2.46"], "next_states_found": [{"higher_by_eV": {"HSE06": 0.03}, "net_spin_μB": 1, "structure": "One O lies 0.43 Å beyond the sheet's outer plane of atoms, bridging two atoms, with 1 Se at 1.76 Å and 1 Ga at 1.86 Å. Of the host's atoms, these have drawn apart: Ga–Se from 2.47 to 3.24 Å."}]}, {"charge": -2, "method": "HSE06", "net_spin_μB": 0, "structure": "One O lies 0.39 Å beyond the sheet's outer plane of atoms, bridging two atoms, with 1 Se at 1.78 Å and 1 Ga at 1.90 Å. Of the host's atoms, these have drawn together: Ga–Ga from 3.78 to 2.58 Å. Of the host's atoms, these have drawn apart: Ga–Se from 2.47 to 3.03 Å and Ga–Se from 2.47 to 3.51 Å.", "Bader_charges_e": ["O -1.13"], "one_electron_levels_in_the_gap_eV": {"HSE06": ["0.07: filled, 64% on Se, 34% on Ga", "0.15: filled, 62% on Se, 34% on Ga", "0.23: filled, 69% on Se, 31% on Ga", "1.50: filled, 56% on Ga, 42% on Se"], "r²SCAN+rVV10 with spin–orbit coupling": ["0.00 (×2): filled", "0.09 (×2): filled", "0.18 (×2): filled", "0.25 (×2): filled", "1.44 (×2): filled"]}, "charge_correction_eV": 2.93, "nearest_atoms": ["O 0.00 0.00 2.87", "Se 1.72 -0.47 2.88", "Ga -0.37 1.16 1.41", "Se -2.75 -0.06 2.47", "Ga 2.19 1.28 1.14", "Ga 1.35 -2.36 1.38", "Se -0.82 3.32 2.53", "Se -0.69 -3.34 2.43", "Ga -2.59 -2.16 1.32"]}], "lowest_neutral_shapes_of_the_search": [{"method": "r²SCAN+rVV10, roughly, in the small cell", "above_the_lowest_eV": 0.0, "net_spin_μB": 0, "structure": "One O lies 0.37 Å beyond the sheet's outer plane of atoms, bridging two atoms, with 1 Se at 1.75 Å and 1 Ga at 1.85 Å. Of the host's atoms, these have drawn apart: Ga–Se from 2.46 to 3.23 Å."}, {"method": "r²SCAN+rVV10, roughly, in the small cell", "above_the_lowest_eV": 0.82, "net_spin_μB": 0, "structure": "One O lies 1.48 Å beyond the sheet's outer plane of atoms, in line with a site of Se along the normal, with 1 Se at 1.67 Å."}], "the_same_neutral_atoms_as_another_defect": {"lower_by_eV": {"HSE06": 2.28, "r²SCAN+rVV10": 2.36}, "method": "HSE06", "net_spin_μB": 0, "structure": "One O lies in the sheet's middle plane, bridging two atoms, with 2 Ga at 1.76 Å. Of the host's atoms, these have drawn apart: Ga–Ga from 2.46 to 3.46 Å."}, "run_times": ["r²SCAN+rVV10 single point in our DFT code (48 atoms): 17 s on 4 vCPUs (AMD EPYC).", "r²SCAN+rVV10 rough relaxations of the search, up to eight in turn, in our DFT code, 16 runs (49 atoms): 159 to 1,699 s each on 4 vCPUs (AMD EPYC, Intel Xeon).", "relaxations with a learned potential, and not DFT (49 atoms): 5 s on one shared H100.", "relaxations with the learned potential PET-MAD, and not DFT (49 atoms): 100 s on 16 vCPUs (AMD EPYC).", "r²SCAN+rVV10 single point in our DFT code, 5 runs (144 to 145 atoms): 79 to 220 s each on 16 vCPUs (AMD EPYC).", "r²SCAN+rVV10 relaxation in our DFT code, 9 runs (145 atoms): 181 to 592 s each on 16 vCPUs (AMD EPYC, Intel Xeon).", "HSE06 single point in our DFT code (144 atoms): 18 s on one H200.", "HSE06 relaxation in our DFT code, 5 runs (145 atoms): 16 to 46 s each on one H200.", "HSE06 relaxation in our DFT code, 4 runs (145 atoms): 669 to 2,640 s each on 16 vCPUs (AMD EPYC, Intel Xeon).", "r²SCAN+rVV10 search for a lower electronic state in our DFT code, in which at least one calculation stopped for want of memory, 3 runs (145 atoms): 246 to 339 s each on 16 vCPUs (AMD EPYC, Intel Xeon).", "r²SCAN+rVV10 search for a lower electronic state in our DFT code, 2 runs (145 atoms): 17 to 18 s each on one H200.", "HSE06 search for a lower electronic state in our DFT code, 3 runs (145 atoms): 67 to 79 s each on one H200.", "screened hybrid single point in our DFT code (144 atoms): 58 s on one H200.", "screened hybrid single point with a search for a lower electronic state in our DFT code, 2 runs (145 atoms): 77 to 178 s each on one H200.", "rev-vdW-DF2 single point in our DFT code (144 atoms): 75 s on 16 vCPUs (AMD EPYC).", "rev-vdW-DF2 relaxation with a search for a lower electronic state in our DFT code, 3 runs (145 atoms): 184 to 702 s each on 16 vCPUs (AMD EPYC).", "r²SCAN+rVV10 spin–orbit single point in our DFT code (144 atoms): 21 s on one H200.", "r²SCAN+rVV10 spin–orbit single point with a search for a lower electronic state in our DFT code, 2 runs (145 atoms): 24 to 55 s each on one H200.", "HSE06 search for a lower electronic state in our DFT code (145 atoms): 2,318 s on 32 vCPUs (Intel Xeon).", "r²SCAN+rVV10 search for a lower electronic state in our DFT code (145 atoms): 482 s on 16 vCPUs (AMD EPYC).", "HSE06 search for a lower electronic state in our DFT code, in which at least one calculation stopped for want of memory (145 atoms): 2,216 s on 32 vCPUs (Intel Xeon).", "HSE06 search for a lower electronic state in our DFT code (145 atoms): 81 s on one H100.", "r²SCAN+rVV10 search for a lower electronic state in our DFT code (145 atoms): 19 s on one H100.", "screened hybrid single point with a search for a lower electronic state in our DFT code (145 atoms): 98 s on one H100.", "r²SCAN+rVV10 spin–orbit single point with a search for a lower electronic state in our DFT code (145 atoms): 20 s on one H100."]}